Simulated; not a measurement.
{"formula": "LaIr4Se8", "space_group": "R-3m", "property": "relaxed structure and formation energy", "method": {"name": "r²SCAN", "program": "dft", "known_error": "On compounds other than oxides and halides in our tests, it missed measured formation enthalpies by 0.06 eV per atom and volumes by 1.6% on average. Its competing phases and elements may have used any of our builds. Put on one zero, their energies agreed within 0.13 meV per atom in nine of ten, but about one magnetic run in fifty ended in another state."}, "notes": ["A learned potential took the relaxation's first steps, and DFT finished it. No distortion of lower symmetry was looked for, except any that an order of spins or orbitals brings, so the crystal may be unstable against one.", "The values with spin–orbit coupling rest on a further run, with no atom moved. All the others leave it out.", "The hull is built from a list of measured and predicted phases of these elements, in the same method. Most of those were relaxed by a learned potential and then loosely by DFT, which in a few left the potential's cell as it was.", "In our tests the cohesive energies of 22 transition metals missed by 0.4 eV per atom on average, and a compound carries its elements' errors in proportion.", "The states at the Fermi level are averaged over about 0.1 eV.", "A label such as Ir1 counts that element's sites, in the structure's order.", "The formation energy is relative to double hcp La, fcc Ir and trigonal Se.", "Our list of phases has no other structure of this formula, so none was compared."], "structure": {"cell": {"a": 7.572, "c": 18.623}, "sites": [["La", "3a", 0, 0, 0], ["Ir", "3b", 0, 0, 0.5], ["Ir", "9d", 0.5, 0, 0.5], ["Se", "6c", 0, 0, 0.2346], ["Se", "18h", 0.1629, 0.8371, 0.566]], "relaxed_in": "r²SCAN", "before_relaxation": {"source": "a calculated one from the Alexandria database", "space_group": "R-3m", "cell": {"a": 7.661, "c": 18.445}, "sites": [["La", "3a", 0, 0, 0], ["Ir", "3b", 0, 0, 0.5], ["Ir", "9d", 0.5, 0, 0.5], ["Se", "6c", 0, 0, 0.2346], ["Se", "18h", 0.1631, 0.8369, 0.5659]]}}, "values": {"formation_energy_eV_per_atom": -0.663, "energy_above_hull_meV_per_atom": 101, "cohesive_energy_eV_per_atom": 4.71, "band_gap_eV": 0.0, "states_at_fermi_level_per_eV_per_atom": 0.53, "unenhanced_sommerfeld_coefficient_mJ_per_K2_per_mol_of_atoms": 1.25, "density_g_per_cm3": 8.29, "volume_Å3_per_atom": 23.71, "magnetic_order": "none", "formation_energy_with_spin_orbit_eV_per_atom": -0.662, "band_gap_with_spin_orbit_eV": 0.0, "states_at_fermi_level_with_spin_orbit_per_eV_per_atom": 0.56, "dimensions_of_bonding": 3, "is_polar": false, "nearest_neighbours_Å": {"Ir–Se": 2.46, "La–Se": 2.92}, "neighbours": {"La": "6 Se at 2.92 Å [LaSe₆ octahedron, angles 83 to 97°]", "Ir1": "6 Se at 2.46 Å [IrSe₆ octahedron, angles 83 to 97°]", "Ir2": "6 Se at 2.53 Å [IrSe₆ octahedron, angles 80 to 100°]", "Se1": "3 Ir at 2.53 Å", "Se2": "3 Ir (1 at 2.46 and 2 at 2.53 Å) and 1 La at 2.92 Å"}, "shortest_distances_of_other_pairs_Å": {"Ir–Ir": 3.79, "La–Ir": 3.8}, "lowest_mixture_of_other_formulas": [{"formula": "IrSe2", "space_group": "Pnma", "share_of_atoms": 0.75, "formation_energy_eV_per_atom": -0.416, "structure_is_from": "the Materials Project"}, {"formula": "La2Se3", "space_group": "Pnma", "share_of_atoms": 0.192, "formation_energy_eV_per_atom": -2.348, "structure_is_by_analogy": true}, {"formula": "Ir", "share_of_atoms": 0.058}], "energy_above_that_mixture_meV_per_atom": 101}, "notes_on_the_results": {"notes": ["Through its 6 Se, La shares edges with 6 Ir, and corners with 6 Ir. Through its 6 Se, Ir1 shares edges with 6 Ir, and corners with 6 La. Through its 6 Se, Ir2 shares edges with 2 La and 6 Ir.", "No lower state came from starting with parallel spins.", "Its Fermi level lies about 0.2 eV below a gap of about 1.1 eV, with 1 hole between them for every 13 atoms."]}, "run_times": {"relaxation_and_ground_state": ["The learned potential PET-MAD, first guess at the structure, which DFT may not use (13 atoms): 10 s on 4 vCPUs (Intel Xeon).", "r²SCAN single point, 5 runs (13 atoms): from 8 s (5×5×5 k-mesh, light settings) to 31 s (7×7×7 k-mesh) on 4 vCPUs, summing to 96 s.", "r²SCAN relaxation (13 atoms, 5×5×5 k-mesh, 5 steps): 12 s on 16 vCPUs (Intel Xeon).", "r²SCAN single point with band energies (13 atoms, 196 k-points, bands at 101 k-points): 21 s on 16 vCPUs (Intel Xeon).", "r²SCAN single point with density of states (13 atoms, 4×4×4 k-mesh, 8×8×8 k-mesh for the density of states): 15 s on 16 vCPUs (Intel Xeon).", "r²SCAN+SOC single point with density of states (13 atoms, 4×4×4 k-mesh, 8×8×8 k-mesh for the density of states): 31 s on 16 vCPUs (Intel Xeon).", "Together these used 28 vCPU-minutes."]}}